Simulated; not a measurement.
{"formula": "BaMg5Si3", "space_group": "Cmcm", "property": "band gap", "method": {"name": "HSE06, without phonons or spin–orbit coupling, but for the values that name the coupling", "program": "dft"}, "notes": ["HSE06's band edges were sought on its k-mesh, at points where the ground state's bands lie at or near their edges, and where its own levels pointed to a narrower gap. So a place that symmetry doesn't fix is usually taken from those bands, and is only rough.", "The change that spin–orbit coupling makes to the gap is from HSE06 made self-consistent with it.", "Coordinates of k are in the reciprocal axes of the conventional cell."], "caution": "Some of these results are doubtful; see the notes after them.", "structure": {"cell": {"a": 4.404, "b": 14.418, "c": 13.126}, "sites": [["Ba", "4c", 0, 0.1613, 0.25], ["Mg", "4a", 0, 0, 0], ["Mg", "8f", 0, 0.1935, 0.563], ["Mg", "8f", 0, 0.4495, 0.1413], ["Si", "4c", 0, 0.9, 0.25], ["Si", "8f", 0, 0.3775, 0.549]], "relaxed_in": "r²SCAN", "starting_structure": "a calculated one from the Alexandria database"}, "values": {"band_gap_eV": 0.06, "gap_type": "indirect", "valence_top_at": "near k = (0.14, 0, 0)", "conduction_bottom_at": "zone-boundary point k = (0.5, 0.5, 0)", "least_direct_gap_eV": 0.22, "least_direct_gap_at": "zone-boundary point k = (0, 1, 0)", "band_gap_with_spin_orbit_eV": 0.06, "least_direct_gap_with_spin_orbit_eV": 0.22}, "ground_state": {"method": "r²SCAN", "program": "dft", "energy_above_hull_meV_per_atom": 37, "band_gap_eV": 0.0, "magnetic_order": "none"}, "notes_on_the_results": {"notes": ["In so narrow a gap the coupling may have inverted the bands, which this calculation doesn't check.", "The remaining notes are on the crystal's structure and ground state.", "The ground state's bands, in r²SCAN, touch or overlap only slightly, and that functional can close a real gap."], "on_the_method": {"known_error": "In our tests on 27 semiconductors to which it gave under 1 eV, HSE06 missed the measured gap by 0.2 eV on average."}}, "run_times": {"this_property": ["HSE06 single point with band energies, 3 runs (18 atoms, 48 k-points): from 32 s (bands at 1 k-point) to 40 s (bands at 4 k-points) on 32 vCPUs (AMD EPYC), summing to 1.8 min.", "HSE06 single point with band energies, 7 runs (18 atoms, bands at 4 k-points): from 20 s (12 k-points) to 37 s (24 k-points) on 16 vCPUs (AMD EPYC), summing to 3.2 min.", "r²SCAN+SOC single point with band energies (18 atoms, 80 k-points, with a search for the band edges over many further k-points): 31 s on 16 vCPUs (AMD EPYC).", "HSE06+SOC single point with band energies, 3 runs (18 atoms, 24 k-points): from 1.9 min (bands at 1 k-point) to 2.5 min (bands at 4 k-points) on 32 vCPUs (AMD EPYC), summing to 7.0 min.", "Together these used 5.7 vCPU-hours."]}}